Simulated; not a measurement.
{"formula": "Mg2Pd4InSn", "space_group": "R-3m", "property": "Bader charges", "method": {"name": "r²SCAN, with Bader's analysis of the density", "program": "our DFT code", "known_error": "In our tests on over 100 crystals, our DFT code's and VASP's mean charges of an element differed by 0.01 e in the median, and by about 0.3 e at most, in perchlorates, where our DFT code's match a calculation with all the electrons."}, "notes": ["Sites are numbered by element in the order of the structure's list, and are given only where an element's atoms differ by 0.05 e or more.", "A Bader charge is not an oxidation state: in a salt it's usually smaller, and in an alloy it also counts how the atoms share the space.", "Our own script averages the atoms' charges, and gives any maximum of the density on a bond between two like atoms of a non-metal or metalloid to those atoms.", "Electrons between the atoms, as in an electride, count as an atom's unless the density has a maximum there.", "The values leave out spin–orbit coupling."], "values": {"mean_charges_e": {"Mg": 1.61, "Pd": -1.0, "In": 0.42, "Sn": 0.34}, "charges_of_unlike_sites_e": {"Pd1": -0.97, "Pd2": -1.02}, "mean_basin_volumes_Å3": {"Mg": 5.6, "Pd": 21.5, "In": 17.5, "Sn": 18.8}}, "structure": {"cell": {"a": 4.552, "c": 22.274}, "sites": [["Mg", "6c", 0, 0, 0.2508], ["Pd", "6c", 0, 0, 0.1258], ["Pd", "6c", 0, 0, 0.3756], ["In", "3a", 0, 0, 0], ["Sn", "3b", 0, 0, 0.5]], "relaxed_in": "r²SCAN", "starting_structure": "a calculated one from the Alexandria database"}, "ground_state": {"method": "r²SCAN", "program": "our DFT code", "energy_above_hull_meV_per_atom": 0, "magnetic_order": "none"}, "run_times": {"this_property": ["Our DFT code, r²SCAN single point with Bader charges (8 atoms, 864 k-points): 30 s on 4 vCPUs (AMD EPYC)."]}}